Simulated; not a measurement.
{"material": "amorphous Hf₀.₉B₀.₁O₁.₉₅ on Si", "family": "amorphous insulators on silicon, germanium and other cubic channels", "design": {"channel": "Si", "host": "Hf", "guest": "B", "share": 0.1, "nitrogen": 0}, "what": "one periodic stack of amorphous Hf₀.₉B₀.₁O₁.₉₅ and Si(001), with two interfaces", "formula": "Hf34B4O90Si88", "method": "A stack is periodic, with two abrupt interfaces on Si(001), and has no native oxide, interlayer, hydrogen or fixed charge. The insulator has just enough extra anions to take the electrons of the faces' cut bonds. The insulator was melted and quenched between the faces by the learned potential PET-MAD, with every mass set to 25 u, under restraints that keep the channel whole, its back bonds free of anions, the anions apart and the film unpolarised. Then r²SCAN relaxed it for up to about eight steps at one k-point, with the channel's inner planes held, and lined up the two sides by the potentials at their atoms. The insulator's edges are medians over 6 cells of the glass alone, which PET-MAD quenched and r²SCAN relaxed. They are from PBE0 with 1/ε∞ of exact exchange, in one snapshot of PET-MAD's zero-point and 300 K vibrations. The channel's edges are HSE06's at r²SCAN's lattice, with the valence edge raised as spin–orbit coupling raises r²SCAN's. The code is our DFT code, but for the channel's lattice and spin–orbit shift and the glass's ε∞, which are VASP's.", "check_against_measurements": {"summary": "This method failed its check, against internal photoemission from one group on 12 channels and photoemission from seven groups on silicon. Between channels, a change in the insulator's conduction edge over the channel's valence edge was 0.68 eV off (root mean square), where 0.5 was allowed and predicting no change gives 0.70. A change of insulator was 0.69 eV off for electrons, against 0.64, and 0.87 for holes, against 0.92. Without silica, both were about twice as far off as predicting no change. Against internal photoemission, the conduction edges of insulators other than silica lay 0.5 eV too low on silicon, on average, and 0.5 eV too high on germanium. Barriers for holes were 0.7 eV too high on average, and Al₂O₃'s and HfO₂'s on silicon 0.9 to 2.3 eV too high. Nine of the alloy channels weren't compared, SiGe among them. The channel's gap, which the barrier for electrons subtracts, is unchecked, as are the density, the permittivity and the bonds.", "properties": {}}, "caveats": ["The potential feels no long-range field, and it sets where the ions near the interface end up, and so the interface's dipole. Melting eight pairs again in r²SCAN moved their mean barriers by up to 0.7 eV, and the standard errors leave that out.", "A stack has a gap if r²SCAN gives it over 0.3 eV at its one k-point. The others are averaged in, and the mean is unsound if they are the majority.", "By our own rule, a cell is partly crystallised if its cations' strongest Bragg peak is over half a perfect crystal's. Glassy ones have 0.15 to 0.4 of it, and some lie between.", "The hybrid's gaps of these glasses can miss those of real films by about 2 eV either way. Silica's is 9.9 eV against a measured 8.9 (Afanas'ev and Stesmans, 2000)."], "against_photoemission": "This very pair wasn't compared. In the check's HfO₂ on Si, the insulator's conduction edge over the channel's valence edge is 0.65 eV below the median of 3 series of measurements (whose values span 0.1 eV), and the barrier for holes is 1.12 eV above the median of 6 series of measurements (whose values span 0.6 eV). In the check's Hf₀.₉Si₀.₁O₂ on Si, the insulator's conduction edge over the channel's valence edge is 0.25 eV below one group's measured value, and the barrier for holes is 0.63 eV above one group's measured value. This design may miss by another amount.", "this_stack": {"electron_barrier_ev": 1.264, "hole_barrier_ev": 3.89, "r2scan_gap_at_one_k_point_ev": 1.274}, "mean_of_all_stacks": {"electron_barrier_ev": 1.274, "hole_barrier_ev": 3.879, "percent_with_a_gap": 100.0}, "partly_crystallised": false, "strongest_bragg_peak_of_the_cations": 0.225, "mean_atom_of_the_channel_faces": {"bonds_to_insulator_anions": 2.0, "bonds_to_insulator_cations": 0.0, "bonds_along_the_face": 0.0, "share_with_under_four_bonds": 0.0}, "largest_force_left_ev_angstrom": 0.066, "quench_ps": 13.8, "structure_from_learned_potential": {"lattice_angstrom": [[10.88, 0.0, 0.0], [0.0, 10.88, 0.0], [0.0, 0.0, 30.698]], "sites_fractional": [["Si", 0.0319, 0.0134, 0.4444], ["Si", 0.2516, 0.2286, 0.4387], ["Si", 0.9771, 0.4784, 0.4474], ["Si", 0.2718, 0.7729, 0.443], ["Si", 0.4795, 0.9781, 0.4365], ["Si", 0.765, 0.2758, 0.4461], ["Si", 0.5277, 0.4979, 0.4452], ["Si", 0.7135, 0.725, 0.4454], ["Si", 0.1268, 0.3769, 0.4025], ["Si", 0.3807, 0.1224, 0.3925], ["Si", 0.1281, 0.8718, 0.3977], ["Si", 0.3777, 0.6161, 0.4039], ["Si", 0.6357, 0.3767, 0.3956], ["Si", 0.8722, 0.1202, 0.4056], ["Si", 0.6197, 0.8632, 0.3962], ["Si", 0.8716, 0.6249, 0.4032], ["Si", 0.9989, 0.2468, 0.3577], ["Si", 0.248, 0.9985, 0.3523], ["Si", 0.9961, 0.7478, 0.3562], ["Si", 0.2499, 0.5002, 0.3568], ["Si", 0.5055, 0.2541, 0.353], ["Si", 0.7502, 0.998, 0.3569], ["Si", 0.4926, 0.7412, 0.3541], ["Si", 0.7556, 0.5054, 0.3535], ["Si", 0.125, 0.125, 0.3101], ["Si", 0.375, 0.375, 0.3101], ["Si", 0.125, 0.625, 0.3101], ["Si", 0.375, 0.875, 0.3101], ["Si", 0.625, 0.125, 0.3101], ["Si", 0.875, 0.375, 0.3101], ["Si", 0.625, 0.625, 0.3101], ["Si", 0.875, 0.875, 0.3101], ["Si", 0.0, 0.0, 0.2658], ["Si", 0.25, 0.25, 0.2658], ["Si", 0.0, 0.5, 0.2658], ["Si", 0.25, 0.75, 0.2658], ["Si", 0.5, 0.0, 0.2658], ["Si", 0.75, 0.25, 0.2658], ["Si", 0.5, 0.5, 0.2658], ["Si", 0.75, 0.75, 0.2658], ["Si", 0.125, 0.375, 0.2215], ["Si", 0.375, 0.125, 0.2215], ["Si", 0.125, 0.875, 0.2215], ["Si", 0.375, 0.625, 0.2215], ["Si", 0.625, 0.375, 0.2215], ["Si", 0.875, 0.125, 0.2215], ["Si", 0.625, 0.875, 0.2215], ["Si", 0.875, 0.625, 0.2215], ["Si", 0.0, 0.25, 0.1772], ["Si", 0.25, 0.0, 0.1772], ["Si", 0.0, 0.75, 0.1772], ["Si", 0.25, 0.5, 0.1772], ["Si", 0.5, 0.25, 0.1772], ["Si", 0.75, 0.0, 0.1772], ["Si", 0.5, 0.75, 0.1772], ["Si", 0.75, 0.5, 0.1772], ["Si", 0.125, 0.125, 0.1329], ["Si", 0.375, 0.375, 0.1329], ["Si", 0.125, 0.625, 0.1329], ["Si", 0.375, 0.875, 0.1329], ["Si", 0.625, 0.125, 0.1329], ["Si", 0.875, 0.375, 0.1329], ["Si", 0.625, 0.625, 0.1329], ["Si", 0.875, 0.875, 0.1329], ["Si", 0.0002, 0.9997, 0.0871], ["Si", 0.2476, 0.2515, 0.0873], ["Si", 0.995, 0.5051, 0.087], ["Si", 0.2454, 0.7528, 0.0891], ["Si", 0.4982, 0.9993, 0.0899], ["Si", 0.7506, 0.2499, 0.0886], ["Si", 0.4984, 0.5011, 0.0873], ["Si", 0.75, 0.7486, 0.0865], ["Si", 0.1143, 0.3721, 0.0434], ["Si", 0.3749, 0.1224, 0.045], ["Si", 0.1236, 0.8743, 0.042], ["Si", 0.3661, 0.6265, 0.045], ["Si", 0.6268, 0.3758, 0.0436], ["Si", 0.8725, 0.1221, 0.0432], ["Si", 0.6136, 0.869, 0.0449], ["Si", 0.8779, 0.6343, 0.038], ["Si", 0.9668, 0.2713, 0.9971], ["Si", 0.2631, 0.9873, 0.9993], ["Si", 0.0317, 0.7365, 0.9896], ["Si", 0.2226, 0.5171, 0.0025], ["Si", 0.5306, 0.2164, 0.0035], ["Si", 0.7291, 0.0043, 0.003], ["Si", 0.4601, 0.7741, 0.9995], ["Si", 0.7666, 0.4846, 0.9981], ["Hf", 0.9268, 0.7117, 0.7291], ["O", 0.2117, 0.2912, 0.6418], ["Hf", 0.29, 0.3988, 0.5741], ["O", 0.0061, 0.2218, 0.9493], ["O", 0.9245, 0.3853, 0.8257], ["O", 0.6224, 0.6102, 0.4601], ["O", 0.4226, 0.3751, 0.7128], ["O", 0.7923, 0.0379, 0.7329], ["O", 0.3031, 0.0101, 0.5413], ["Hf", 0.7735, 0.9295, 0.8969], ["O", 0.4775, 0.2603, 0.9566], ["O", 0.5411, 0.0435, 0.4794], ["O", 0.407, 0.5593, 0.7554], ["B", 0.0915, 0.2037, 0.7426], ["O", 0.6613, 0.2826, 0.8258], ["O", 0.0429, 0.9739, 0.4969], ["Hf", 0.096, 0.1175, 0.9091], ["Hf", 0.0557, 0.2226, 0.6143], ["Hf", 0.7696, 0.3756, 0.7807], ["O", 0.3978, 0.3647, 0.7904], ["O", 0.047, 0.2933, 0.716], ["Hf", 0.1403, 0.6242, 0.5328], ["O", 0.466, 0.486, 0.8915], ["O", 0.4431, 0.1124, 0.655], ["O", 0.0353, 0.0962, 0.7515], ["O", 0.9941, 0.7382, 0.5591], ["O", 0.2596, 0.9235, 0.6277], ["O", 0.2099, 0.7382, 0.4889], ["O", 0.0571, 0.2058, 0.8407], ["Hf", 0.3672, 0.3454, 0.9197], ["O", 0.1729, 0.4249, 0.8135], ["O", 0.6609, 0.0669, 0.8955], ["O", 0.8129, 0.0264, 0.5297], ["O", 0.2125, 0.226, 0.7556], ["Hf", 0.1001, 0.9223, 0.6624], ["O", 0.0479, 0.0771, 0.5728], ["O", 0.1458, 0.5175, 0.5956], ["Hf", 0.2706, 0.6649, 0.7408], ["O", 0.5708, 0.9027, 0.7001], ["O", 0.0182, 0.7893, 0.9404], ["B", 0.9551, 0.2601, 0.8242], ["O", 0.8738, 0.7945, 0.8572], ["O", 0.6627, 0.769, 0.8838], ["O", 0.528, 0.0513, 0.7831], ["Hf", 0.6897, 0.8974, 0.6447], ["Hf", 0.182, 0.9582, 0.7689], ["O", 0.633, 0.1144, 0.99], ["O", 0.3854, 0.5083, 0.6224], ["O", 0.5037, 0.7052, 0.9555], ["O", 0.3685, 0.8861, 0.4516], ["O", 0.3176, 0.2193, 0.4882], ["Hf", 0.5109, 0.2234, 0.5092], ["Hf", 0.8542, 0.1619, 0.6892], ["Hf", 0.7378, 0.7065, 0.8219], ["Hf", 0.8032, 0.4577, 0.6562], ["O", 0.9174, 0.5744, 0.6843], ["Hf", 0.2551, 0.2651, 0.8231], ["O", 0.7924, 0.3203, 0.7185], ["O", 0.9548, 0.9041, 0.6204], ["O", 0.8663, 0.3783, 0.9856], ["B", 0.2999, 0.0018, 0.8558], ["O", 0.1591, 0.2705, 0.5584], ["O", 0.2654, 0.067, 0.8168], ["B", 0.4534, 0.4369, 0.7559], ["O", 0.8979, 0.2942, 0.6362], ["O", 0.5077, 0.8252, 0.5326], ["O", 0.5077, 0.8851, 0.6204], ["Hf", 0.9147, 0.7076, 0.6206], ["O", 0.1363, 0.1299, 0.4536], ["O", 0.8498, 0.5742, 0.7822], ["O", 0.4921, 0.3959, 0.4815], ["O", 0.083, 0.729, 0.65], ["Hf", 0.5154, 0.4594, 0.6642], ["Hf", 0.2296, 0.35, 0.7012], ["Hf", 0.0485, 0.8286, 0.8765], ["O", 0.59, 0.4387, 0.7668], ["O", 0.654, 0.5569, 0.6768], ["Hf", 0.6362, 0.9245, 0.7616], ["O", 0.4388, 0.2592, 0.8593], ["O", 0.6832, 0.2448, 0.4884], ["O", 0.8775, 0.3697, 0.4592], ["O", 0.7797, 0.929, 0.9611], ["O", 0.7468, 0.8144, 0.4857], ["Hf", 0.3964, 0.9411, 0.6742], ["O", 0.243, 0.9943, 0.7074], ["O", 0.1265, 0.6204, 0.9846], ["O", 0.276, 0.4976, 0.5243], ["O", 0.0879, 0.6589, 0.8563], ["O", 0.7109, 0.535, 0.9519], ["O", 0.2717, 0.7183, 0.5774], ["O", 0.0295, 0.537, 0.4916], ["O", 0.7333, 0.9875, 0.822], ["Hf", 0.561, 0.1055, 0.8448], ["O", 0.2289, 0.2489, 0.8913], ["Hf", 0.3765, 0.8671, 0.5713], ["O", 0.0182, 0.0981, 0.6623], ["Hf", 0.5343, 0.4096, 0.8337], ["O", 0.8223, 0.8208, 0.7687], ["O", 0.6292, 0.3401, 0.6382], ["Hf", 0.238, 0.6365, 0.6357], ["O", 0.8703, 0.2002, 0.7986], ["O", 0.3642, 0.8825, 0.9839], ["O", 0.7217, 0.0851, 0.6466], ["O", 0.2842, 0.8141, 0.7758], ["O", 0.0844, 0.6341, 0.7589], ["Hf", 0.5986, 0.6164, 0.9121], ["Hf", 0.5611, 0.1779, 0.615], ["O", 0.8109, 0.7847, 0.6736], ["Hf", 0.0377, 0.5409, 0.8135], ["O", 0.6634, 0.5464, 0.8473], ["Hf", 0.656, 0.9311, 0.5269], ["O", 0.28, 0.4506, 0.9599], ["O", 0.2003, 0.9544, 0.8788], ["O", 0.0434, 0.9136, 0.8103], ["O", 0.7497, 0.848, 0.5841], ["O", 0.2147, 0.5255, 0.6932], ["O", 0.4508, 0.2863, 0.5706], ["O", 0.4176, 0.0031, 0.8671], ["O", 0.5793, 0.0914, 0.5589], ["O", 0.5954, 0.7709, 0.7913], ["Hf", 0.9386, 0.9271, 0.5547], ["O", 0.3295, 0.7428, 0.6845], ["Hf", 0.8927, 0.0049, 0.7898], ["Hf", 0.1721, 0.1109, 0.5228], ["O", 0.828, 0.5536, 0.6041], ["O", 0.9533, 0.0019, 0.8912], ["O", 0.1951, 0.0548, 0.9591], ["O", 0.0464, 0.858, 0.7222]]}, "structure_after_r2scan": {"lattice_angstrom": [[10.88, 0.0, 0.0], [0.0, 10.88, 0.0], [0.0, 0.0, 30.698]], "sites_fractional": [["Si", 0.0317, 0.0149, 0.4443], ["Si", 0.2519, 0.2281, 0.438], ["Si", 0.9805, 0.4786, 0.448], ["Si", 0.2745, 0.7752, 0.4428], ["Si", 0.4752, 0.9812, 0.4326], ["Si", 0.7691, 0.2773, 0.4464], ["Si", 0.5343, 0.5066, 0.4448], ["Si", 0.7191, 0.7305, 0.4439], ["Si", 0.1281, 0.3781, 0.4028], ["Si", 0.3778, 0.1253, 0.3902], ["Si", 0.1281, 0.872, 0.3983], ["Si", 0.3796, 0.6183, 0.4044], ["Si", 0.6385, 0.3789, 0.3965], ["Si", 0.8735, 0.1219, 0.4055], ["Si", 0.621, 0.8651, 0.3953], ["Si", 0.8752, 0.6252, 0.4037], ["Si", 0.0009, 0.2477, 0.3575], ["Si", 0.2458, 0.9974, 0.3516], ["Si", 0.9972, 0.7478, 0.3559], ["Si", 0.2517, 0.5013, 0.3567], ["Si", 0.508, 0.257, 0.3529], ["Si", 0.7513, 0.9996, 0.3563], ["Si", 0.493, 0.7418, 0.3538], ["Si", 0.7574, 0.5064, 0.3536], ["Si", 0.125, 0.125, 0.3101], ["Si", 0.375, 0.375, 0.3101], ["Si", 0.125, 0.625, 0.3101], ["Si", 0.375, 0.875, 0.3101], ["Si", 0.625, 0.125, 0.3101], ["Si", 0.875, 0.375, 0.3101], ["Si", 0.625, 0.625, 0.3101], ["Si", 0.875, 0.875, 0.3101], ["Si", 0.0, 0.0, 0.2658], ["Si", 0.25, 0.25, 0.2658], ["Si", 0.0, 0.5, 0.2658], ["Si", 0.25, 0.75, 0.2658], ["Si", 0.5, 0.0, 0.2658], ["Si", 0.75, 0.25, 0.2658], ["Si", 0.5, 0.5, 0.2658], ["Si", 0.75, 0.75, 0.2658], ["Si", 0.125, 0.375, 0.2215], ["Si", 0.375, 0.125, 0.2215], ["Si", 0.125, 0.875, 0.2215], ["Si", 0.375, 0.625, 0.2215], ["Si", 0.625, 0.375, 0.2215], ["Si", 0.875, 0.125, 0.2215], ["Si", 0.625, 0.875, 0.2215], ["Si", 0.875, 0.625, 0.2215], ["Si", 0.0, 0.25, 0.1772], ["Si", 0.25, 0.0, 0.1772], ["Si", 0.0, 0.75, 0.1772], ["Si", 0.25, 0.5, 0.1772], ["Si", 0.5, 0.25, 0.1772], ["Si", 0.75, 0.0, 0.1772], ["Si", 0.5, 0.75, 0.1772], ["Si", 0.75, 0.5, 0.1772], ["Si", 0.125, 0.125, 0.1329], ["Si", 0.375, 0.375, 0.1329], ["Si", 0.125, 0.625, 0.1329], ["Si", 0.375, 0.875, 0.1329], ["Si", 0.625, 0.125, 0.1329], ["Si", 0.875, 0.375, 0.1329], ["Si", 0.625, 0.625, 0.1329], ["Si", 0.875, 0.875, 0.1329], ["Si", 0.0003, 0.0004, 0.0877], ["Si", 0.2481, 0.2516, 0.0878], ["Si", 0.9959, 0.5053, 0.0872], ["Si", 0.2467, 0.7521, 0.0893], ["Si", 0.4985, 0.9994, 0.09], ["Si", 0.7513, 0.2504, 0.0889], ["Si", 0.4992, 0.501, 0.0878], ["Si", 0.7503, 0.7488, 0.0868], ["Si", 0.1176, 0.3738, 0.0438], ["Si", 0.3763, 0.1249, 0.0455], ["Si", 0.1251, 0.8762, 0.0431], ["Si", 0.3695, 0.6269, 0.0452], ["Si", 0.6285, 0.3779, 0.0442], ["Si", 0.8751, 0.1245, 0.0436], ["Si", 0.6159, 0.8703, 0.0452], ["Si", 0.8794, 0.636, 0.0383], ["Si", 0.9702, 0.2746, 0.9986], ["Si", 0.2666, 0.9871, 0.0014], ["Si", 0.0344, 0.7391, 0.992], ["Si", 0.2247, 0.5198, 0.0033], ["Si", 0.5327, 0.2192, 0.0051], ["Si", 0.7303, 0.0086, 0.0046], ["Si", 0.4634, 0.7756, 0.0007], ["Si", 0.7696, 0.4855, 0.9995], ["Hf", 0.9407, 0.7147, 0.7318], ["O", 0.2226, 0.2943, 0.6423], ["Hf", 0.3006, 0.3988, 0.5754], ["O", 0.0152, 0.2268, 0.9509], ["O", 0.9393, 0.3922, 0.8253], ["O", 0.627, 0.619, 0.4612], ["O", 0.4366, 0.3776, 0.7127], ["O", 0.8082, 0.0421, 0.7353], ["O", 0.3026, 0.0059, 0.541], ["Hf", 0.7837, 0.9368, 0.899], ["O", 0.4799, 0.2688, 0.9587], ["O", 0.5373, 0.0571, 0.474], ["O", 0.4188, 0.5616, 0.7557], ["B", 0.1049, 0.2068, 0.7436], ["O", 0.6733, 0.2896, 0.8273], ["O", 0.0339, 0.9786, 0.4974], ["Hf", 0.1064, 0.1235, 0.9112], ["Hf", 0.0673, 0.2193, 0.6151], ["Hf", 0.7814, 0.3804, 0.7817], ["O", 0.4116, 0.3675, 0.7906], ["O", 0.0579, 0.2915, 0.7155], ["Hf", 0.1496, 0.6228, 0.5326], ["O", 0.4771, 0.492, 0.8924], ["O", 0.4611, 0.1209, 0.6555], ["O", 0.0512, 0.0985, 0.7536], ["O", 0.0111, 0.7359, 0.5614], ["O", 0.2792, 0.9311, 0.6286], ["O", 0.2151, 0.7397, 0.4893], ["O", 0.0694, 0.2118, 0.8408], ["Hf", 0.3747, 0.3538, 0.9205], ["O", 0.1904, 0.4324, 0.82], ["O", 0.6716, 0.0748, 0.8968], ["O", 0.7994, 0.0095, 0.5465], ["O", 0.2232, 0.2375, 0.7574], ["Hf", 0.12, 0.92, 0.6641], ["O", 0.0512, 0.0789, 0.5723], ["O", 0.1594, 0.5225, 0.5966], ["Hf", 0.2852, 0.6693, 0.7407], ["O", 0.5857, 0.9028, 0.7021], ["O", 0.0222, 0.7955, 0.9427], ["B", 0.9685, 0.267, 0.8244], ["O", 0.8863, 0.8018, 0.8594], ["O", 0.6757, 0.7751, 0.8858], ["O", 0.5423, 0.0565, 0.7839], ["Hf", 0.7091, 0.8928, 0.6472], ["Hf", 0.1972, 0.957, 0.7706], ["O", 0.6329, 0.1163, 0.9904], ["O", 0.3974, 0.5083, 0.6234], ["O", 0.5097, 0.7091, 0.9562], ["O", 0.3716, 0.8882, 0.4528], ["O", 0.3201, 0.2225, 0.4873], ["Hf", 0.5117, 0.236, 0.5082], ["Hf", 0.8732, 0.1624, 0.691], ["Hf", 0.752, 0.7131, 0.8243], ["Hf", 0.8183, 0.4541, 0.658], ["O", 0.9251, 0.5742, 0.688], ["Hf", 0.2691, 0.2691, 0.8246], ["O", 0.8056, 0.3206, 0.72], ["O", 0.9793, 0.9057, 0.6218], ["O", 0.8688, 0.3795, 0.9859], ["B", 0.3123, 0.0071, 0.8573], ["O", 0.1713, 0.2681, 0.5598], ["O", 0.2772, 0.0709, 0.8179], ["B", 0.4667, 0.4397, 0.7558], ["O", 0.9117, 0.2904, 0.638], ["O", 0.5306, 0.8392, 0.5346], ["O", 0.5265, 0.8962, 0.6215], ["Hf", 0.9242, 0.7041, 0.6224], ["O", 0.1376, 0.1298, 0.4543], ["O", 0.8646, 0.5831, 0.7841], ["O", 0.5009, 0.4064, 0.4826], ["O", 0.0992, 0.7301, 0.6519], ["Hf", 0.5307, 0.4514, 0.6621], ["Hf", 0.2429, 0.3541, 0.7013], ["Hf", 0.0601, 0.8342, 0.8793], ["O", 0.6035, 0.4434, 0.767], ["O", 0.6646, 0.5538, 0.6749], ["Hf", 0.6531, 0.9313, 0.763], ["O", 0.4506, 0.2663, 0.8602], ["O", 0.6901, 0.2386, 0.4894], ["O", 0.8795, 0.372, 0.4615], ["O", 0.7853, 0.9351, 0.9628], ["O", 0.7571, 0.8264, 0.4828], ["Hf", 0.4151, 0.9495, 0.6755], ["O", 0.2629, 0.9989, 0.7097], ["O", 0.1286, 0.623, 0.9854], ["O", 0.2852, 0.4966, 0.5253], ["O", 0.0998, 0.6655, 0.8589], ["O", 0.7143, 0.5384, 0.9533], ["O", 0.2936, 0.7233, 0.5782], ["O", 0.0371, 0.5361, 0.4922], ["O", 0.7464, 0.9966, 0.824], ["Hf", 0.5745, 0.1133, 0.8457], ["O", 0.2414, 0.2495, 0.8927], ["Hf", 0.3923, 0.8751, 0.5725], ["O", 0.0366, 0.0967, 0.6638], ["Hf", 0.5454, 0.4172, 0.8345], ["O", 0.8403, 0.8284, 0.772], ["O", 0.6471, 0.333, 0.6373], ["Hf", 0.2533, 0.64, 0.6354], ["O", 0.8821, 0.2067, 0.7995], ["O", 0.366, 0.8822, 0.9851], ["O", 0.7388, 0.0812, 0.6472], ["O", 0.2996, 0.814, 0.7782], ["O", 0.1024, 0.634, 0.761], ["Hf", 0.6065, 0.6228, 0.9133], ["Hf", 0.5822, 0.1706, 0.6138], ["O", 0.8351, 0.7926, 0.6806], ["Hf", 0.0548, 0.547, 0.816], ["O", 0.6756, 0.5525, 0.8482], ["Hf", 0.6527, 0.9541, 0.5149], ["O", 0.2828, 0.455, 0.9602], ["O", 0.214, 0.9579, 0.8803], ["O", 0.0587, 0.9162, 0.8124], ["O", 0.7825, 0.8068, 0.5967], ["O", 0.2269, 0.5286, 0.6938], ["O", 0.4632, 0.2944, 0.5712], ["O", 0.4304, 0.0108, 0.8684], ["O", 0.572, 0.0952, 0.5555], ["O", 0.6115, 0.7792, 0.7934], ["Hf", 0.9471, 0.9196, 0.5577], ["O", 0.342, 0.75, 0.6849], ["Hf", 0.9082, 0.0094, 0.7932], ["Hf", 0.1751, 0.1113, 0.5226], ["O", 0.854, 0.5425, 0.6059], ["O", 0.9634, 0.0093, 0.8918], ["O", 0.1983, 0.0543, 0.9609], ["O", 0.0693, 0.8579, 0.7248]]}, "definitions": "The barrier for holes is the channel's valence edge less the insulator's, and that for electrons is the insulator's conduction edge less the channel's. By our own rule, the glass's valence edge passes over one filled level for every 20 anions, which in oxides usually puts it 0.2 to 0.7 eV under the highest, and with nitrogen can put it further. Its conduction edge passes over up to as many empty levels that are spread over fewer than ten atoms.", "run_times": ["r²SCAN and HSE06 on the channel's crystal in our DFT code (8 atoms): 26 s on 16 vCPUs (Intel Xeon).", "melt, quench and vibrations of the glass with PET-MAD, 6 runs (103 atoms): 1,745 to 2,161 s each on 4 vCPUs (AMD EPYC).", "r²SCAN relaxation of the glass in our DFT code, 6 runs (103 atoms): 133 to 695 s each on 16 vCPUs (AMD EPYC, Intel Xeon).", "levels of the glass in our DFT code, once with HSE06 and twice with dielectric-dependent PBE0, 6 runs (103 atoms): 471 to 980 s each on 16 vCPUs (AMD EPYC).", "melt and quench of the insulator on the channel with PET-MAD, 10 runs (216 atoms): 718 to 1,140 s each on 16 vCPUs (Intel Xeon).", "r²SCAN relaxation of the stack in our DFT code, 10 runs (216 atoms): 165 to 324 s each on 16 vCPUs (AMD EPYC, Intel Xeon)."]}